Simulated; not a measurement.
{"formula": "YbAl3(BO3)4", "space_group": "R32", "property": "band gap and magnetic moments under pressure", "method": {"name": "r²SCAN, from cells of slightly less and more volume with the shape and atoms relaxed, at 0 K", "program": "dft", "known_error": "In our tests of r²SCAN on nine mostly stiff crystals without moments, the gap's dE/d ln V was on average 1.0 eV from the measured one and its dE/dP 7 meV per GPa, though a soft crystal's error per GPa can be many times that, and those tests say nothing of a magnet's slopes."}, "notes": ["The slopes leave out spin–orbit coupling, which can change them.", "The remaining notes are on the crystal's structure and ground state.", "r²SCAN binds trivalent Yb too weakly, by about 0.6 eV for each Yb atom beyond its usual error, and divalent YbCl₂ by 0.4, in our tests against measurement. It also puts Yb's filled 4f levels too high, which narrows the gap of a compound of divalent Yb or closes it.", "Beside the open 4f shell of trivalent Ce, Eu or Yb, the gap in r²SCAN usually opens at the 4f levels, and was 4 to 8 times too narrow in our tests on five oxides.", "r²SCAN can choose the wrong magnetic order, or give one to a crystal that really has none."], "caution": "The crystal's structure or ground state is in some doubt; see the notes after the results.", "values": {"gap_slope_with_pressure_meV_per_GPa": 20.3, "gap_slope_with_log_volume_eV": -3.99, "least_direct_gap_slope_with_log_volume_eV": -3.99, "log_moment_slope_with_log_volume": 0.04, "hydrostatic_bulk_modulus_GPa": 196}, "structure": {"cell": {"a": 9.268, "c": 7.198}, "sites": [["Yb", "3a", 0, 0, 0], ["Al", "9d", 0.4443, 0, 0], ["B", "3b", 0, 0, 0.5], ["B", "9e", 0.5565, 0, 0.5], ["O", "9e", 0.1488, 0, 0.5], ["O", "9e", 0.4083, 0, 0.5], ["O", "18f", 0.033, 0.8168, 0.1866]], "relaxed_in": "r²SCAN", "starting_structure": "a measured one from the Crystallography Open Database"}, "ground_state": {"method": "r²SCAN", "program": "dft", "energy_above_hull_meV_per_atom": 0, "band_gap_eV": 0.42, "band_gap_with_spin_orbit_eV": 0.45, "magnetic_order": "ferromagnetic", "kind_of_order_is_decided_in_this_method": false}, "notes_on_the_results": {"notes": ["With 2% less and more volume (steps of 0.02 in ln V), and the shape and atoms relaxed, in the same magnetic order, the pressure changes by +4.09 and −3.76 GPa, which is a bulk modulus of 196 GPa. Each 1% of volume changes a by 0.23% and c by 0.55%.", "The r²SCAN gap changes by +82 meV when squeezed and by −77 meV when stretched, so dE/d ln V is −3.99 eV and dE/dP is 20.3 meV per GPa.", "The gap stays direct, so the least direct gap has nearly the same slope.", "The integral of the spin density's size, which is 0.05 μB per atom, changes by −0.07% when squeezed and by +0.09% when stretched, so d ln m/d ln V is 0.04. The net moment doesn't change.", "The remaining notes are on the crystal's structure and ground state.", "The magnetic order is undecided, since the lowest states are too close to rank with confidence.", "A distortion to a lower symmetry strains the crystal by up to 0.5% and shifts atoms by up to 0.05 Å, which is averaged out in the structure that is given."]}, "run_times": {"this_property": ["r²SCAN relaxation in a fixed cell, 7 runs (40 atoms, 108 k-points, spin-polarised): from 4.3 min (3 steps) to 13 min (7 steps) on 16 vCPUs (AMD EPYC), summing to 62 min.", "r²SCAN single point, 3 runs (20 atoms, spin-polarised): from 67 s (245 k-points) to 74 s (216 k-points) on 16 vCPUs (AMD EPYC), summing to 3.5 min.", "r²SCAN single point with band energies, 3 runs (20 atoms, spin-polarised): from 66 s to 86 s (both of those: 216 k-points, bands at 54 k-points) on 16 vCPUs (AMD EPYC), summing to 3.7 min.", "Together these used 19 vCPU-hours."]}}